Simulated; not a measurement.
{"formula": "DyNiSb", "space_group": "F-43m", "property": "Mössbauer parameters", "of": {"nucleus": "121Sb"}, "method": {"name": "r²SCAN", "program": "our DFT code", "known_error": "In our tests its isomer shifts missed 16 measured ones by 0.5 mm/s on average, and its quadrupole couplings missed 83 measured ones of various elements, three of them Sb's, by 10% in the median."}, "notes": ["The parameters are for atoms at rest. Velocities are for the γ ray of 37.13 keV.", "The isomer shift is against InSb, from the density at the nucleus by a straight line that is fitted to the measured shifts of 16 sites. In our tests that line put InSb itself at +0.47 mm/s, and not at zero. How well it ranks similar crystals hasn't been tested. Any hyperfine field from the 4f moments of Dy is left out.", "The values leave out spin–orbit coupling.", "The remaining notes are on the crystal's structure and ground state.", "Dy is calculated as trivalent, with its 4f electrons held in the core, so their moment and levels are left out. Its PAW file is pslibrary's, regenerated with an added f projector that was set by agreement with VASP.", "The ground state's values with spin–orbit coupling are our DFT code's without it, plus the changes that VASP finds in r²SCAN, since our DFT code can't add it with our PAW files that hold 4f electrons in the core."], "caution": "The crystal's structure or ground state is in some doubt; see the notes after the results.", "structure": {"cell": {"a": 6.309}, "sites": [["Dy", "4a", 0, 0, 0], ["Ni", "4c", 0.25, 0.25, 0.25], ["Sb", "4b", 0.5, 0.5, 0.5]], "relaxed_in": "r²SCAN", "starting_structure": "a measured one from the Crystallography Open Database"}, "values": {"sites": {"Sb": {"isomer_shift_mm_per_s": 2.16, "quadrupole_coupling_mm_per_s": 0}}}, "ground_state": {"method": "r²SCAN", "program": "our DFT code", "energy_above_hull_meV_per_atom": 0, "magnetic_order_without_4f_moments": "none"}, "notes_on_the_results": {"notes": ["By Löwdin's projections, Sb's valence shell holds 1.49 s and 3.81 p electrons. These counts move charge from anions to cations, so they compare only between sites with like neighbours, and to about 0.03 electron. In a few test crystals an s electron was worth about −19 mm/s of shift, and a p electron +1.", "The remaining notes are on the crystal's structure and ground state.", "Learned potentials relaxed some other structures of this formula and put them higher, and DFT didn't calculate them, so one may still be lower.", "Without spin–orbit coupling, a narrow gap in r²SCAN of a compound of Sb, Te, Hg or Tl can be too wide as well as too narrow."]}, "run_times": {"this_property": ["Our DFT code, r²SCAN single point with electric field gradients (3 atoms, 9×9×9 k-mesh): 3 s on 4 vCPUs (AMD EPYC).", "Our DFT code, r²SCAN single point (3 atoms, 9×9×9 k-mesh): 5 s on 4 vCPUs (AMD EPYC).", "Together these used 32 vCPU-seconds."]}}